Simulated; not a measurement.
{"formula": "TlAg2CoF8", "space_group": "P2/m", "property": "Bader charges", "method": {"name": "r²SCAN+U (U = 2.3 eV on Co), with Bader's analysis of the density", "program": "our DFT code", "known_error": "In our tests on over 100 crystals, our DFT code's and VASP's mean charges of an element differed by 0.01 e in the median, and by about 0.3 e at most, in perchlorates, where our DFT code's match a calculation with all the electrons."}, "notes": ["A Bader charge is not an oxidation state: in a salt it's usually smaller, and in an alloy it also counts how the atoms share the space.", "Our own script averages the atoms' charges, and gives any maximum of the density on a bond between two like atoms of a non-metal or metalloid to those atoms.", "The values leave out spin–orbit coupling.", "The remaining notes are on the crystal's structure and ground state.", "In our tests on five chlorides and bromides, the gap in r²SCAN with a U was up to 1.5 eV too narrow. We have tested no fluoride, whose gap may be several eV too narrow.", "r²SCAN+U can choose the wrong magnetic order, or give one to a crystal that really has none."], "values": {"mean_charges_e": {"Tl": 1.9, "Ag": 0.87, "Co": 1.94, "F": -0.7}, "mean_basin_volumes_Å3": {"Tl": 16.2, "Ag": 18.7, "Co": 7.6, "F": 14.8}}, "structure": {"cell": {"a": 5.081, "b": 6.66, "c": 5.326, "beta": 91.05}, "sites": [["Tl", "1a", 0, 0, 0], ["Ag", "2l", 0.5, 0.2729, 0.5], ["Co", "1b", 0, 0.5, 0], ["F", "2m", 0.3193, 0, 0.2567], ["F", "2n", 0.2871, 0.5, 0.2118], ["F", "4o", 0.1532, 0.2742, 0.8027]], "relaxed_in": "r²SCAN+U (U = 2.3 eV on Co)", "starting_structure": "a calculated one from the Alexandria database"}, "ground_state": {"method": "r²SCAN+U", "program": "our DFT code", "energy_above_hull_meV_per_atom": 34, "magnetic_order": "antiferromagnetic"}, "run_times": {"this_property": ["Our DFT code, r²SCAN+U single point with Bader charges (24 atoms, 112 k-points, spin-polarised): 40 s on 16 vCPUs (Intel Xeon)."]}}